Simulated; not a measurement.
{"formula": "Y2W2O7", "space_group": "C2/m", "property": "surface energy and band edges", "of": {"face": "(0 1 0)", "termination": "half a plane of O, with half a plane of O at 0.16 Å, half a plane of YW at 0.32 Å, half a plane of O at 0.53 Å, half a plane of O at 0.62 Å and YWO3 at 2.13 Å beneath it as cut"}, "method": {"name": "r²SCAN+U (U = 3 eV on W) on a slab", "program": "dft"}, "notes": ["The cut isn't flat, but goes round some atoms.", "The cut breaks 10.6 Y–O (2.24 to 2.48 Å) and 8.0 W–O (1.98 to 2.13 Å) bonds per nm², for the two new faces together.", "In the slab, the orbitals that have a U started from the crystal's own filling. The free atoms were slightly shaken. The outer ions' other fillings weren't searched, and one may lie lower.", "The slab is bare and stoichiometric. A learned potential (PET-OMat) chose its cut and starting positions, from which r²SCAN+U relaxed it.", "The values leave out spin–orbit coupling.", "The remaining notes are on the crystal's structure and ground state.", "The gap in r²SCAN+U may be too narrow, but a U on Mo or W can also open a gap in a crystal that is really a metal.", "The magnetic orders were compared without spin–orbit coupling, which is strong on W, and can change which is lowest.", "r²SCAN+U can choose the wrong magnetic order, or give one to a crystal that really has none."], "caution": "Some of these results are doubtful; see the notes after them.", "values": {"surface_energy_J_per_m2": null, "ionisation_energy_eV": null, "electron_affinity_eV": null}, "structure": {"cell": {"a": 12.416, "b": 7.274, "c": 7.307, "beta": 123.97}, "sites": [["Y", "2a", 0, 0, 0], ["Y", "2c", 0, 0, 0.5], ["Y", "4e", 0.25, 0.25, 0], ["W", "2b", 0, 0.5, 0], ["W", "2d", 0, 0.5, 0.5], ["W", "4f", 0.25, 0.25, 0.5], ["O", "4i", 0.1243, 0, 0.8749], ["O", "4i", 0.1628, 0, 0.3929], ["O", "4i", 0.4094, 0, 0.1522], ["O", "8j", 0.1199, 0.2929, 0.1621], ["O", "8j", 0.1309, 0.2753, 0.6039]], "relaxed_in": "r²SCAN+U (U = 3 eV on W)", "starting_structure": "a calculated one from the Alexandria database", "slab": {"atoms": 132, "thickness_A": 10.9, "surface_cell": {"a": 12.42, "b": 12.84, "gamma": 109.3}}}, "ground_state": {"method": "r²SCAN+U", "program": "dft", "energy_above_hull_meV_per_atom": 52, "magnetic_order": "antiferromagnetic", "kind_of_order_is_decided_in_this_method": false}, "notes_on_the_results": {"notes": ["Those differ slightly, which adds to the error of any difference between the runs, and can by itself fail a check.", "The slab, or the cell that it's set against, may not have kept the crystal's state of spins and orbitals. So its figures are unreliable, and none is given as a value.", "The remaining notes are on the crystal's structure and ground state.", "Another structure of this formula, one from the Materials Project in space group I4_1/a, lies 5 meV per atom below the crystal.", "The lowest calculated mixture of competing phases rests on the fitted energy of W, with which that metal's compounds are usually off by 0.1 eV for each of its atoms, and seldom by over 0.3. Alloys and other metal-rich compounds of W are left out in r²SCAN+U, and one of them might lower the mixture.", "The magnetic order is undecided, since the lowest states are too close to rank with confidence.", "In its magnetic order, a distortion shifts atoms by up to 0.05 Å, which is averaged out in the structure that is given.", "The ground state's band edges weren't searched for again with spin–orbit coupling, so its gap with that may be too wide."], "on_the_method": {"known_error": "None applies, since it gives no value."}}, "run_times": {"this_property": ["The learned potential PET-OMat, first guess at the structure, which DFT may not use (44 atoms): 8 s on 4 vCPUs (AMD EPYC).", "The learned potential PET-OMat, screening and relaxations of candidate slabs, 6 runs: from 12 s (at most 96 atoms) to 7.7 min (at most 96 atoms, 7 faces) on 16 vCPUs, summing to 27 min.", "r²SCAN+U single point, 11 runs (spin-polarised): from 23 s (44 atoms, 3×3×3 k-mesh) to 17 min (132 atoms, 6 k-points, cell with vacuum) on 16 vCPUs, summing to 59 min.", "r²SCAN+U relaxation in a fixed cell, 5 runs (spin-polarised): from 1.9 min (44 atoms, 28 k-points, 7 steps) to 22 min (88 atoms, 6 k-points, cell with vacuum, 19 steps) on 16 vCPUs (Intel Xeon), summing to 55 min.", "r²SCAN+U single point, 3 runs (132 atoms, spin-polarised, cell with vacuum): from 22 min (6 k-points) to 3.5 h (40 k-points) on 32 vCPUs (Intel Xeon), summing to 4.4 h.", "r²SCAN+U single point (88 atoms, 9 k-points, spin-polarised, cell with vacuum): 34 min on 16 vCPUs (Intel Xeon).", "r²SCAN+U single point, with its SCF unconverged, 2 runs (132 atoms, 6 k-points, spin-polarised, cell with vacuum): 48 to 72 min each on 32 vCPUs (Intel Xeon).", "r²SCAN+U single point, out of memory (132 atoms, 6 k-points, spin-polarised, cell with vacuum): 12 s on 32 vCPUs (Intel Xeon).", "r²SCAN+U single point with band energies (44 atoms, 15 k-points, bands at 1 k-point, spin-polarised): 30 s on 16 vCPUs (Intel Xeon).", "HSE06 single point with band energies, 2 runs (44 atoms, 15 k-points, bands at 2 k-points, spin-polarised): 64 s to 2.8 min each on 32 vCPUs.", "PBEsol+U single point, 2 runs (44 atoms, 4 k-points, spin-polarised): 17 to 34 s each on 4 vCPUs (Intel Xeon 6975P-C).", "PBEsol+U search for the lowest filling of the orbitals (44 atoms, 4 k-points, spin-polarised, light settings): 4.2 min on 4 vCPUs (Intel Xeon 6975P-C).", "Together these used 255 vCPU-hours.", "These runs were for 7 cuts of its faces together."]}}